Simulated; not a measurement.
{"formula": "Al2VCl8", "space_group": "C2/c", "property": "electric field gradients and quadrupole couplings", "method": {"name": "r²SCAN+U+rVV10 (U = 1 eV on V)", "program": "dft", "known_error": "In our tests on 74 crystals, none a known magnet or with a U, 83 quadrupole couplings lay typically 10% from the measured ones, but small ones can be far off, and in four salts with nearly degenerate d orbitals Fe's Mössbauer splittings were mostly 1.6 to 3 times too large."}, "notes": ["The gradients are for atoms at rest. Vzz is the tensor's principal value of largest size. A coupling is the size of eQVzz/h, for the isotope's tabulated quadrupole moment Q (Stone, IAEA, INDC(NDS)-0833, 2021). A site's number counts its element's sites in the structure's order.", "The gradients are those of the magnetic state, whose order, uneven filling of the orbitals or slight distortion can give a site a gradient or an asymmetry that the structure's symmetry forbids. Where it makes a site's atoms differ, the largest is given. An NQR line leaves out the hyperfine field of that order, which would split it.", "The remaining notes are on the crystal's structure and ground state.", "In our tests on five chlorides and bromides, the gap in r²SCAN with a U was up to 1.5 eV too narrow.", "r²SCAN+U+rVV10 can choose the wrong magnetic order, or give one to a crystal that really has none."], "caution": "Some of these results are doubtful; see the notes after them.", "structure": {"cell": {"a": 16.888, "b": 7.51, "c": 11.634, "beta": 131.62}, "sites": [["Al", "8f", 0.0897, 0.2549, 0.0351], ["V", "4e", 0, 1.0091, 0.25], ["Cl", "8f", 0.0703, 0.2282, 0.6873], ["Cl", "8f", 0.0884, 0.251, 0.2203], ["Cl", "8f", 0.1598, 0.015, 0.03], ["Cl", "8f", 0.164, 0.4888, 0.0511]], "relaxed_in": "r²SCAN+U+rVV10 (U = 1 eV on V)", "starting_structure": "a calculated one from the Materials Project"}, "values": {"sites": {"Al": {"Vzz_1e21_V_per_m2": -1.74, "asymmetry": 0.52, "isotope": "27Al", "quadrupole_coupling_size_MHz": 6.16, "highest_NQR_line_MHz": 1.76}, "V": {"Vzz_1e21_V_per_m2": -0.41, "asymmetry": 0.07, "isotope": "51V", "quadrupole_coupling_size_MHz": 0.517, "highest_NQR_line_MHz": 0.111}, "Cl1": {"Vzz_1e21_V_per_m2": -10.1, "asymmetry": 0.83, "Vzz_axis": "at 88° to its shortest bond (to Al)", "isotope": "35Cl", "quadrupole_coupling_size_MHz": 19.9, "highest_NQR_line_MHz": 11.0}, "Cl2": {"Vzz_1e21_V_per_m2": 12.5, "asymmetry": 0.53, "Vzz_axis": "at 13° to its shortest bond (to Al)", "isotope": "35Cl", "quadrupole_coupling_size_MHz": 24.7, "highest_NQR_line_MHz": 12.9}, "Cl3": {"Vzz_1e21_V_per_m2": -10.2, "asymmetry": 0.85, "Vzz_axis": "at 90° to its shortest bond (to Al)", "isotope": "35Cl", "quadrupole_coupling_size_MHz": 20.1, "highest_NQR_line_MHz": 11.2}, "Cl4": {"Vzz_1e21_V_per_m2": 12.9, "asymmetry": 0.08, "Vzz_axis": "towards a neighbouring Al", "isotope": "35Cl", "quadrupole_coupling_size_MHz": 25.4, "highest_NQR_line_MHz": 12.7}}}, "ground_state": {"method": "r²SCAN+U+rVV10", "program": "dft", "energy_above_hull_meV_per_atom": 24, "magnetic_order": "antiferromagnetic", "kind_of_order_is_decided_in_this_method": false}, "notes_on_the_results": {"notes": ["By Löwdin's projections, Cl2's p orbital along the axis of Vzz holds 1.68 electrons, and the two across it 1.89 each on average; Cl3's p orbital along the axis of Vzz holds 1.92 electrons, and the two across it 1.76 each on average; Cl4's p orbital along the axis of Vzz holds 1.69 electrons, and the two across it 1.90 each on average. These counts move charge from anions to cations, so they compare only between sites with like neighbours, and to about 0.03 electron. In our tests such counts followed large changes of a gradient, but not always those of about 10%.", "Where the asymmetry is near 1, Vzz's sign and axis say little.", "The remaining notes are on the crystal's structure and ground state.", "The magnetic order is undecided, since the lowest states are too close to rank with confidence.", "The gap depends on the order: in r²SCAN+U+rVV10 and on the same k-points, another state, with a net moment of 3.0 μB per formula unit, has a gap that is 0.07 eV narrower."]}, "run_times": {"this_property": ["r²SCAN+U+rVV10 single point with electric field gradients (22 atoms, 75 k-points, spin-polarised): 68 s on 16 vCPUs (AMD EPYC).", "r²SCAN+U+rVV10 single point (22 atoms, 75 k-points, spin-polarised): 86 s on 16 vCPUs (AMD EPYC).", "Together these used 41 vCPU-minutes."]}}